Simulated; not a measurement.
{"formula": "La4YTe5", "space_group": "I4/mmm", "property": "orbital make-up of the electronic states", "method": {"name": "r²SCAN+rVV10, with Löwdin's projections of the states", "program": "our DFT code", "known_error": "In our tests on 61 crystals, our DFT code and VASP agreed within 0.05 eV on a centre and 1 point on a share nine times in ten, but another choice of orbitals often changes a share by 10 to 60% of itself, and typically moves a centre by 0.1 eV, or by 0.3 for an early metal's d and 0.7 for a metal's p."}, "notes": ["Our DFT code projects the states on free atoms' orbitals, made orthogonal by Löwdin's method, and our own script averages over energy, so counts and shares are approximate.", "A shell's centre is the mean energy of the middle 80% of its filled states, over all its element's atoms, and its marks are the means around their 10% and 90% points. Its count includes its share of the bonds, so a formally empty shell has one too.", "Energies are from the Fermi level, and states are counted down to −12 eV, or −17 for La 5d, Y 4d, Te 5s and Te 5p. A shell may have gaps between its marks, so its centre is a mean and needn't be a level. Weight in a distant band can pull a mark far out, and the centre too.", "Densities of states are of both spins, and are converged to about 5%, except beside narrow peaks and in dips. Those at the Fermi level are averaged over about 0.1 eV, so beside a steep edge they take in its tail.", "The rest of the states lies in shells that aren't named, such as most elements' outer s, or in no orbital, as between the atoms. Most metals' empty p shells aren't projected on, so their neighbours' counts and shares take in part of that weight.", "The d shells of La and Y are wide enough to take in part of the neighbours' states, so their weight in the filled states and at the Fermi level can be too high.", "The f shell of La is empty in the free atom, so its count is mixed in from other states, and its weight in the filled states and at the Fermi level depends much on the projection.", "These states are calculated without spin–orbit coupling, which would split Te 5p.", "The remaining notes are on the crystal's structure and ground state.", "Another structure of this formula, one from Alexandria in space group I4/m, lies 6 meV per atom below the crystal."], "values": {"filled_shells": {"La 5d": {"electrons_per_atom": 2.2, "centre_eV": null, "lower_mark_eV": null, "upper_mark_eV": -0.3}, "La 4f": {"electrons_per_atom": 0.2, "centre_eV": -1.94, "lower_mark_eV": -4.2, "upper_mark_eV": -0.1}, "Y 4d": {"electrons_per_atom": 2.1, "centre_eV": null, "lower_mark_eV": null, "upper_mark_eV": -0.3}, "Te 5s": {"electrons_per_atom": 1.6, "centre_eV": -12.37, "lower_mark_eV": -12.7, "upper_mark_eV": -12.1}, "Te 5p": {"electrons_per_atom": 4.4, "centre_eV": -4.12, "lower_mark_eV": -5.1, "upper_mark_eV": -3.3}}, "states_at_the_fermi_level_per_eV_per_atom": 0.65, "mean_states_per_eV_per_atom_in_ranges_from_the_fermi_level": {"−1.5 to 0 eV": 0.33, "−0.3 to 0 eV": 0.57, "0 to 0.3 eV": 0.72, "0 to 1.5 eV": 2.11}, "shares_at_the_fermi_level_percent": {"La 5d": 58, "Y 4d": 15, "La 4f": 14, "Te 5p": 6, "the rest": 7}, "states_at_the_fermi_level_per_eV_per_atom_of_its_element": {"La 5d": 0.94, "La 4f": 0.22, "Y 4d": 0.94, "Te 5s": 0.006, "Te 5p": 0.072}}, "structure": {"cell": {"a": 4.527, "c": 32.003}, "sites": [["La", "4e", 0, 0, 0.1964], ["La", "4e", 0, 0, 0.3989], ["Y", "2a", 0, 0, 0], ["Te", "2b", 0, 0, 0.5], ["Te", "4e", 0, 0, 0.0954], ["Te", "4e", 0, 0, 0.2979]], "relaxed_in": "r²SCAN+rVV10", "starting_structure": "a calculated one from the Alexandria database"}, "ground_state": {"method": "r²SCAN+rVV10", "program": "our DFT code", "energy_above_hull_meV_per_atom": 20, "magnetic_order": "none"}, "notes_on_the_results": {"notes": ["Part of La 5d lies far down, among the s bands, which pull its lower mark down to −8.5 eV, and can pull its centre too, which comes out at −3.04 eV, so neither is given as a value.", "Part of Y 4d lies far down, among the s bands, which pull its lower mark down to −8.6 eV, and can pull its centre too, which comes out at −3.17 eV, so neither is given as a value.", "Within 1.5 eV of the Fermi level the density of states, per eV and atom and averaged over about 0.1 eV, is highest (9.10) at the upper end of that range. Within 1.5 eV of the Fermi level it is lowest (0.078) at the lower end of that range."]}, "run_times": {"this_property": ["Our DFT code, r²SCAN+rVV10 single point with density of states (10 atoms, 8×8×8 k-mesh, 15×15×15 k-mesh for the density of states): 73 s on 16 vCPUs (Intel Xeon)."]}}